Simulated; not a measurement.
{"formula": "Eu3S2F4", "space_group": "I4/mmm", "property": "phonon spectrum", "method": {"name": "harmonic phonons by finite displacements in r²SCAN", "program": "The DFT code for the forces and phonopy 4.13 for the interpolation, with our own scripts for the force constants and sums", "known_error": "Our tests against measurement had no spectrum whose electrons changed their state."}, "notes": ["Wavevectors q are in the reciprocal axes of the conventional cell.", "The remaining notes are on the crystal's structure and ground state.", "r²SCAN can make the volume of a compound of divalent Eu 5% too small.", "r²SCAN can choose the wrong magnetic order in a metal."], "caution": "Some of these results are doubtful; see the notes after them.", "structure": {"cell": {"a": 3.972, "c": 19.502}, "sites": [["Eu", "2a", 0, 0, 0], ["Eu", "4e", 0, 0, 0.3416], ["S", "4e", 0, 0, 0.1941], ["F", "8g", 0, 0.5, 0.0683]], "relaxed_in": "r²SCAN", "starting_structure": "a calculated one from the Materials Project"}, "values": {"has_imaginary_modes": null, "highest_frequency_cm-1": null, "mean_frequency_cm-1": null, "zero_point_energy_meV_per_atom": null, "vibrational_entropy_J_per_K_mol_atoms": null, "isochoric_heat_capacity_J_per_K_mol_atoms": null}, "ground_state": {"method": "r²SCAN", "program": "dft", "energy_above_hull_meV_per_atom": 13, "magnetic_order": "ferromagnetic", "kind_of_order_is_decided_in_this_method": false}, "notes_on_the_results": {"notes": ["Those differ slightly, which adds to the error of any difference between the runs, and can by itself fail a check.", "The spectrum isn't settled, since shifts of the atoms by about 0.003 Å changed the energy or the moments by more than harmonic forces allow.", "So the following numbers, which the forces give all the same, don't count as values. They may be far off, and show neither that the crystal is stable nor that it would distort. They were found by frozen waves at 10 distinct wavevectors, interpolated by phonopy from a superlattice that is at least 11 Å across. The lowest mode is 278i cm⁻¹ at q = (1/2, 0, 1/2).", "At Γ the optical modes are at 70i, 23 (×2), 59 (×2), 123, 131, 133 (×2), 172 (×2), 179, 197 (×2), 203 (×2), 218, 294, 310 (×2), 316, 333 (×2) and 339 cm⁻¹. The whole spectrum's top is 381 cm⁻¹.", "On the zone's boundary, where a wave doubles the cell, the lowest mode at each point is 278i cm⁻¹ at q = (1/2, 0, 1/2), 219i cm⁻¹ at q = (1/2, 1/2, 0) and 86i cm⁻¹ at q = (0, 0, 1).", "With every imaginary mode, which is 12.6% of all, taken as a real one of the same size, the sums over the zone give a mean frequency of 186 cm⁻¹, a zero-point energy of 34.6 meV per atom, and at 298 K an entropy of 32.7 and a heat capacity of 23.0 J/(K·mol of atoms).", "The remaining notes are on the crystal's structure and ground state.", "Its Eu has a moment of about 6 μB, which marks it as trivalent, or nearly so. The real trivalent ion has no moment in its ground state, since its orbital moment, which is left out here, cancels its spin. r²SCAN also puts its one empty majority-spin 4f level at or just above the Fermi level, which closes any real gap or makes it far too narrow.", "The magnetic order is undecided, since the lowest states are too close to rank with confidence.", "r²SCAN puts europium's filled 4f states too high, which often closes a gap, and then makes its magnetic order unreliable. In that functional the crystal's electrons nearly fill whole bands, so the real one may well be a semiconductor."]}, "run_times": {"this_property": ["r²SCAN single point (9 atoms, 1,024 k-points, spin-polarised): 83 s on 16 vCPUs (Intel Xeon).", "r²SCAN single point, 55 runs (spin-polarised): from 96 s (9 atoms, 1,024 k-points) to 38 min (36 atoms, 256 k-points) on 16 vCPUs, summing to 13 h.", "phonopy, phonon spectrum and thermal properties from given force constants (9 atoms): 2 s on 4 vCPUs (AMD EPYC).", "Together these used 212 vCPU-hours."]}}